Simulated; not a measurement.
{"formula": "AuSi2As4", "space_group": "I-42m", "property": "electric field gradients and quadrupole couplings", "method": {"name": "r²SCAN", "program": "dft", "known_error": "These runs use's own PAW data, which differ from the ground state's."}, "notes": ["The gradients are for atoms at rest. Vzz is the tensor's principal value of largest size. A coupling is the size of eQVzz/h, for the isotope's tabulated quadrupole moment Q (Stone, IAEA, INDC(NDS)-0833, 2021).", "Spin–orbit coupling is left out, which can move the gradients at and beside Au. In our tests it moved some heavy elements' by next to nothing, and Bi's in Bi₂Se₃ by over half."], "caution": "Some of these results are doubtful; see the notes after them.", "values": {"sites": {"Au": {"Vzz_1e21_V_per_m2": -2.87, "asymmetry": 0.0, "Vzz_axis": "along c", "isotope": "197Au", "quadrupole_coupling_size_MHz": 37.9, "highest_NQR_line_MHz": 19.0}, "Si": {"Vzz_1e21_V_per_m2": 0.14, "asymmetry": 0.0}, "As": {"Vzz_1e21_V_per_m2": 11.9, "asymmetry": 0.47, "isotope": "75As", "quadrupole_coupling_size_MHz": 89.5, "highest_NQR_line_MHz": 46.4}}}, "structure": {"cell": {"a": 5.023, "c": 12.073}, "sites": [["Au", "2a", 0, 0, 0], ["Si", "4d", 0, 0.5, 0.25], ["As", "8i", 0.1956, 0.1956, 0.3749]], "relaxed_in": "r²SCAN", "starting_structure": "a calculated one from the Alexandria database"}, "ground_state": {"method": "r²SCAN", "program": "dft", "energy_above_hull_meV_per_atom": 122, "magnetic_order": "none"}, "notes_on_the_results": {"notes": ["At Au, a coarser mesh of k-points changes the gradient by 20%.", "By Löwdin's projections in the DFT code, Au's d orbitals hold 9.70 electrons, and dxy + dx²−y² − (dxz + dyz)/2 − dz² is +0.04, with z along the axis of Vzz. These counts move charge from anions to cations, so they compare only between sites with like neighbours, and to about 0.03 electron. A positive imbalance makes Vzz more positive, but uneven p orbitals, which aren't counted, often outweigh it.", "The gradient at Au is less sure than the known error says. Those of linear gold(I) were 11 to 38% too small, and those of square-planar gold(III) up to 1.9 mm/s off, most of all where the measured one is near zero.", "At Si and As, a coarser mesh of k-points may change the gradient by up to a quarter, or by 0.04 × 10²¹ V/m² where it is small."]}, "run_times": {"this_property": ["r²SCAN single point with electric field gradients (7 atoms, 3,087 k-points): 97 s on 4 vCPUs (Intel Xeon).", "r²SCAN single point with electric field gradients on a coarser k-mesh as a check (7 atoms, 1,600 k-points): 24 s on 4 vCPUs (AMD EPYC).", "r²SCAN single point (7 atoms, 576 k-points): 24 s on 4 vCPUs (Intel Xeon).", "Together these used 9.7 vCPU-minutes."]}}